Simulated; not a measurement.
{"formula": "TlZnPdF6", "space_group": "Imma", "property": "magnetic ordering temperature, exchange couplings and magnons", "method": {"name": "r²SCAN fit to collinear orders' energies, with a classical Monte Carlo", "program": "The DFT code and UppASD 6.0.2", "known_error": "On insulators in our tests, it came within a quarter of the measured ordering temperature for 8 of 17, and was mostly too high."}, "notes": ["These values belong to the calculated collinear order, which may well not be the real one, and another order would have others.", "The couplings are from the energies of collinear orders, with the relaxed crystal held. 14 runs were made, in cells of up to 36 atoms. The k-meshes have 32 to 64 points.", "The Curie–Weiss temperature is much rougher than an ordering temperature, and can have the wrong sign where couplings compete.", "A coupling's neighbours are the number of such pairs that an atom of its first site has, on average.", "With the same couplings, quantum spins S would have mean-field and Curie–Weiss temperatures (S + 1)/S times as large as these classical ones.", "The values leave out spin–orbit coupling.", "The remaining notes are on the crystal's structure and ground state.", "r²SCAN can choose the wrong magnetic order, or give one to a crystal that really has none."], "caution": "Some of these results are doubtful; see the notes after them.", "structure": {"cell": {"a": 7.154, "b": 7.859, "c": 10.248}, "sites": [["Tl", "4e", 0, 0.25, 0.5939], ["Zn", "4c", 0.25, 0.25, 0.25], ["Pd", "4a", 0, 0, 0], ["F", "4e", 0, 0.25, 0.3245], ["F", "4e", 0, 0.25, 0.9157], ["F", "16j", 0.2022, 0.0587, 0.1207]], "relaxed_in": "r²SCAN", "starting_structure": "a calculated one from the Alexandria database"}, "values": {"neel_temperature_K": null, "mean_field_temperature_K": 388, "curie_weiss_temperature_K": -428, "model_keeps_the_order": null, "magnon_bandwidth_meV": null, "mean_spins_with_what_they_induce_μB": {"Pd": 1.0}, "chief_couplings": [{"pair": "Pd–Pd", "distance_Å": 3.93, "neighbours": 2, "spins": "opposed", "J_meV": -52.9}, {"pair": "Pd–Pd", "distance_Å": 6.25, "neighbours": 4, "spins": "opposed", "J_meV": 0.13}, {"pair": "Pd–Pd", "distance_Å": 7.38, "neighbours": 4, "spins": "parallel", "J_meV": 0.1}, {"pair": "Pd–Pd", "distance_Å": 7.86, "neighbours": 2, "spins": "parallel", "J_meV": -2.8}]}, "ground_state": {"method": "r²SCAN", "program": "dft", "energy_above_hull_meV_per_atom": 52, "magnetic_order": "antiferromagnetic"}, "notes_on_the_results": {"notes": ["They are fitted to E = −Σ J e·e over pairs of unit vectors, so a positive J favours parallel spins. There are 6 couplings, out to 7.9 Å, which take in those of longer bonds. Of the couplings, 2 are too small to tell from none, and taken as none. The fit misses the energies by 0.13 meV per spin, where those energies span 110 meV per spin.", "All of one atom's couplings add up to: Pd +100 meV. In such a sum each counts as positive where it favours this order. In the model, parallel spins lie 105 meV per spin above this order, with the structure held.", "Cooled in UppASD, the model ends in a spiral or canted state, 0.13 meV per spin below this order. That gain is 0.3% of the cooled state's energy. In that state the Pd–Pd pairs at 6.25 Å that are opposed in this order have a mean cosine of +0.98, and the Pd–Pd pairs at 7.38 Å that are parallel in this order have a mean cosine of −0.98. The gain is under twice what the fit misses its own energies by, so it doesn't show which state is really lower.", "In a classical Monte Carlo (UppASD) the cooled state orders at 22 K, against 388 K in mean field. Since that state isn't the collinear order that was calculated, only the mean-field figure, which is nearly the same for both, is given as a value. Its couplings of over a twentieth of the strongest join the spins only into chains. The Monte Carlo's figure then rests on what little holds the order together, and on the shape of the sample that was simulated, so it isn't given as a value. Whether and where the real crystal orders would also depend on quantum fluctuations and on the anisotropy, which is left out.", "The remaining notes are on the crystal's structure and ground state.", "Without a U, the gap in r²SCAN of a compound with moments on an open d shell can be several times too narrow."]}, "run_times": {"this_property": ["r²SCAN single point, 19 runs (spin-polarised): from 11 s to 51 s (both of those: 36 atoms, 32 k-points) on 16 vCPUs, summing to 8.6 min.", "r²SCAN single point, 2 runs (18 atoms, 4×4×4 k-mesh, spin-polarised): 16 to 53 s each on 4 vCPUs.", "UppASD, classical Heisenberg Monte Carlo temperature scan with the model's ground state (2 spins and 12 couplings per cell, supercells of some thousands of spins): 22 s on 16 vCPUs (Intel Xeon).", "Together these used 2.5 vCPU-hours."]}}